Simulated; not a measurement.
{"formula": "OsBrCl4", "space_group": "P-1", "property": "refractive index and optical absorption", "method": {"name": "r²SCAN+rVV10 by independent particles, moved to HSE06's gap, without excitons, local fields, phonons or spin–orbit coupling", "program": "dft", "known_error": "We have no test on magnets, and in our tests on 54 other crystals with direct gaps over 1.2 eV, it missed the refractive index measured below the gap by 3% on average."}, "notes": ["Spin–orbit coupling, which is left out, may change the gap and this spectrum.", "The onsets share the error of HSE06's gap. In our one test on a magnet of a 4d or 5d metal HSE06's gap was about 2 eV wider than the measured one, and in 44 magnetic insulators of 3d metals it missed by 0.7 eV on average.", "The remaining notes are on the crystal's structure and ground state.", "Without a U, the gap in r²SCAN+rVV10 of a compound with moments on an open d shell can be several times too narrow.", "With spin–orbit coupling a gap in r²SCAN+rVV10 is usually too narrow, so it needn't be nearer the real one than the gap without.", "The magnetic orders were compared without spin–orbit coupling, which is strong on Os, and can change which is lowest.", "r²SCAN+rVV10 can choose the wrong magnetic order, or give one to a crystal that really has none."], "caution": "Some of these results are doubtful; see the notes after them.", "values": {"refractive_index_at_long_wavelengths": 2.53, "electronic_permittivity": 6.38, "refractive_index_at_589_nm": 3.05, "refractive_index_at_589_nm_by_polarisation": {"at 59° from b": 2.66, "at 11° from a": 3.06, "at 26° from c": 3.42}, "birefringence_at_long_wavelengths": 0.289, "birefringence_at_589_nm": 0.761, "abbe_number": null, "onset_of_direct_absorption_at_1_per_μm_eV": 1.74, "onset_above_band_gap_eV": 0.06, "onset_of_direct_absorption_at_10_per_μm_eV": 1.88, "direct_absorption_at_589_nm_per_μm": 20, "efficiency_of_an_ideal_solar_cell_0.5_μm_thick_by_direct_absorption_percent": 27.2}, "structure": {"cell": {"a": 6.03, "b": 6.684, "c": 8.996, "alpha": 108.97, "beta": 90.04, "gamma": 116.85}, "sites": [["Os", "2i", 0.0987, 0.2068, 0.2103], ["Br", "2i", 0.0858, 0.8108, 0.5588], ["Cl", "2i", 0.1169, 0.6185, 0.852], ["Cl", "2i", 0.2493, 0.1824, 0.9542], ["Cl", "2i", 0.3051, 0.0091, 0.2482], ["Cl", "2i", 0.4415, 0.5659, 0.3294]], "relaxed_in": "r²SCAN+rVV10", "starting_structure": "a calculated one from the Open Quantum Materials Database"}, "ground_state": {"method": "r²SCAN+rVV10", "program": "dft", "energy_above_hull_meV_per_atom": 0, "magnetic_order": "antiferromagnetic"}, "notes_on_the_results": {"notes": ["Every transition is moved up by 0.90 eV, which makes the least direct gap 1.71 eV, as in HSE06. The band gap in HSE06 is 1.68 eV, and without phonons nothing is absorbed between the two.", "The transition across r²SCAN+rVV10's least direct gap is forbidden or nearly so: its Kane energy 2|p|²/m is under 0.01 eV. The first transition at that point whose mean Kane energy is 1 eV or more lies 3.01 eV higher.", "The polarisations' onsets lie close together: their spread, from where one reaches 1 per μm to where all do, is 0.05 eV.", "Up to 9 eV, the mean ε₂, smoothed by 0.1 eV, has peaks of 6.3 at 2.2 eV, 6.9 at 3.0 eV, 3.3 at 4.8 eV and 4.5 at 7.3 eV.", "Light of 589 nm lies above the direct gap, so the index there is the real part of a complex one, which we haven't tested and which can change fast with the wavelength. The mean index doesn't rise from 656 nm to 486, where it is 3.31 and 2.48, so it has no Abbe number.", "Sunlight (AM1.5G) offers 23.1 mA/cm² above the band gap of 1.68 eV, of which a film 500 nm thick on a mirror, with no reflection at its front, absorbs 21.4. With only the radiative loss of a perfect absorber with that gap, a film's efficiency would be 27.2%. That is as uncertain as the absorption near the edge.", "The shift exceeds the gap that it corrects, so the strength of the absorption near the edge is uncertain. Where that absorption is strong, the index is uncertain too, even at long wavelengths. In a magnet one shift for all transitions is crude, and those within an ion's own shell, which colour many such crystals, are missing. If p, d or f levels of Os form a band edge, spin–orbit coupling mixes them, which can brighten a weak or forbidden transition, though not one that parity forbids."]}, "run_times": {"this_property": ["HSE06 single point with band energies (24 atoms, 12 k-points, bands at 7 k-points, spin-polarised): 62 s on 32 vCPUs (Intel Xeon).", "r²SCAN+rVV10 single point with independent-particle optics (24 atoms, 72 k-points, 36-point k-mesh for the optics, 232 bands, k·p interpolation between the k-points, spin-polarised): 86 s on 16 vCPUs (Intel Xeon).", "r²SCAN+rVV10 single point with independent-particle optics (24 atoms, 72 k-points, 1 k-point for the optics, 56 empty bands, spin-polarised): 71 s on 16 vCPUs (Intel Xeon).", "Together these used 75 vCPU-minutes."]}}